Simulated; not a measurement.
{"formula": "Sr2ZnZrSe5", "space_group": "Cmc2_1", "property": "refractive index and optical absorption", "method": {"name": "r²SCAN+rVV10 by independent particles, moved to HSE06's gap, without excitons, local fields, phonons or spin–orbit coupling", "program": "dft", "known_error": "In our tests on 54 crystals with direct gaps over 1.2 eV, it missed the refractive index measured below the gap by 3% on average, while Abbe numbers were about a quarter too high, and absorption near the edge was often only half the measured."}, "notes": ["The onsets share the error of HSE06's gap. In our tests on 150 semiconductors to which it gave 1 to 4 eV, HSE06 missed the measured gap by 0.3 eV on average, and was up to about 1 eV too narrow in ionic ones."], "caution": "Some of these results are doubtful; see the notes after them.", "values": {"refractive_index_at_long_wavelengths": 2.7, "electronic_permittivity": 7.29, "refractive_index_at_589_nm": 3.1, "refractive_index_at_589_nm_by_polarisation": {"along a": 3.35, "along b": 3.06, "along c": 2.88}, "birefringence_at_long_wavelengths": 0.151, "birefringence_at_589_nm": 0.465, "abbe_number": null, "onset_of_direct_absorption_at_1_per_μm_eV": 1.61, "onset_above_band_gap_eV": 0.42, "onset_of_direct_absorption_at_10_per_μm_eV": 2.71, "direct_absorption_at_589_nm_per_μm": 3.2, "efficiency_of_an_ideal_solar_cell_0.5_μm_thick_by_direct_absorption_percent": 22.2}, "structure": {"cell": {"a": 4.036, "b": 17.909, "c": 12.687}, "sites": [["Sr", "4a", 0, 0.1101, 0], ["Sr", "4a", 0, 0.1247, 0.3696], ["Zn", "4a", 0, 0.4436, 0.2408], ["Zr", "4a", 0, 0.2083, 0.6664], ["Se", "4a", 0, 0.057, 0.6334], ["Se", "4a", 0, 0.2863, 0.0228], ["Se", "4a", 0, 0.304, 0.3132], ["Se", "4a", 0, 0.3549, 0.6802], ["Se", "4a", 0, 0.5006, 0.4084]], "relaxed_in": "r²SCAN+rVV10", "starting_structure": "a calculated one from the Alexandria database"}, "ground_state": {"method": "r²SCAN+rVV10", "program": "dft", "energy_above_hull_meV_per_atom": 18, "magnetic_order": "none"}, "notes_on_the_results": {"notes": ["Every transition is moved up by 0.41 eV, which makes the least direct gap 1.24 eV, as in HSE06. The band gap in HSE06 is 1.19 eV, and without phonons nothing is absorbed between the two.", "The transition across r²SCAN+rVV10's least direct gap, at Γ, is weak: its Kane energy 2|p|²/m is 0.01 eV, as a mean over polarisations (0.00 along a, 0.04 along b and 0.00 along c). The first transition at that point whose mean Kane energy is 1 eV or more lies 1.40 eV higher.", "Direct absorption that is under 1 per μm, but can still matter in a thick piece, begins at the least direct gap of 1.24 eV.", "Some polarisation reaches 1 per μm at 1.42 eV, and at 1.73 eV all of them do, a spread of 0.31 eV. By axis, it is first reached at 1.42 eV along a, 1.73 eV along b and 1.60 eV along c. In between, the strongest absorption falls back to 0.98 per μm, at 1.56 eV.", "Up to 8 eV, the mean ε₂, smoothed by 0.1 eV, has peaks of 1.3 at 2.3 eV, 9.3 at 3.0 eV and 9.7 at 5.9 eV.", "Light of 589 nm lies above the direct gap, so the index there is the real part of a complex one, which we haven't tested and which can change fast with the wavelength. The mean index rises by 0.3624 from 656 to 486 nm, for an Abbe number of 5.8, which doesn't count, since the crystal absorbs at or near those wavelengths.", "Sunlight (AM1.5G) offers 40.6 mA/cm² above the band gap of 1.19 eV, of which a film 500 nm thick on a mirror, with no reflection at its front, absorbs 27.3 by direct transitions. With only the radiative loss of a perfect absorber with that gap, a film's efficiency would be 22.2%.", "Spin–orbit coupling, which is left out, narrows the band gap by 0.08 eV, and may move the onsets by as much.", "The remaining notes are on the crystal's structure and ground state.", "At its size, the gap in r²SCAN+rVV10 is typically 20 to 40% too narrow, by our tests, and can be under half the real one."]}, "run_times": {"this_property": ["HSE06 single point with band energies (18 atoms, 60 k-points, bands at 2 k-points): 50 s on 32 vCPUs (AMD EPYC).", "r²SCAN+rVV10 single point with independent-particle optics (18 atoms, 80 k-points, 238 bands, k·p interpolation between the k-points): 65 s on 16 vCPUs (AMD EPYC).", "r²SCAN+rVV10 single point with independent-particle optics (18 atoms, 80 k-points, 1 k-point for the optics, 58 empty bands): 35 s on 16 vCPUs (AMD EPYC).", "Together these used 53 vCPU-minutes."]}}